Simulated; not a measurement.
{"formula": "Nd3TiSb5", "space_group": "P6_3/mcm", "property": "electric field gradients and quadrupole couplings", "method": {"name": "r²SCAN+rVV10", "program": "our DFT code", "known_error": "In our tests on 74 crystals, 83 quadrupole couplings of various elements lay typically 10% from the measured ones, and within 25% four times in five, though small ones can be far off."}, "notes": ["The gradients are for atoms at rest. Vzz is the tensor's principal value of largest size. A coupling is the size of eQVzz/h, for the isotope's tabulated quadrupole moment Q (Stone, IAEA, INDC(NDS)-0833, 2021). A site's number counts its element's sites in the structure's order.", "Spin–orbit coupling is left out, which can move the gradients at and beside Sb. In our tests it moved some heavy elements' by next to nothing, and Bi's in Bi₂Se₃ by over half.", "In our tests on five metals of lanthanides with 4f in the core, each relaxed in both codes, our DFT code's and VASP's gradients at atoms other than the lanthanide and Pt differed by up to a quarter, and small ones and their asymmetries by more.", "Any hyperfine field from the 4f moments of Nd is left out.", "The remaining notes are on the crystal's structure and ground state.", "Nd is calculated as trivalent, with its 4f electrons held in the core, so their moment and levels are left out. Its PAW file is pslibrary's, regenerated with an added f projector that was set by agreement with VASP.", "The ground state's values with spin–orbit coupling are our DFT code's without it, plus the changes that VASP finds in r²SCAN, since our DFT code can't add it with our PAW files that hold 4f electrons in the core."], "caution": "Some of these results are doubtful; see the notes after them.", "structure": {"cell": {"a": 9.427, "c": 6.205}, "sites": [["Nd", "6g", 0.3819, 0, 0.25], ["Ti", "2b", 0, 0, 0], ["Sb", "4d", "1/3", "2/3", 0], ["Sb", "6g", 0.7472, 0, 0.25]], "relaxed_in": "r²SCAN+rVV10", "starting_structure": "a measured one from the Crystallography Open Database"}, "values": {"sites": {"Nd": {"Vzz_1e21_V_per_m2": null}, "Ti": {"Vzz_1e21_V_per_m2": -4.24, "asymmetry": 0.0, "isotope": "49Ti", "quadrupole_coupling_size_MHz": 25.3, "highest_NQR_line_MHz": 5.43}, "Sb1": {"Vzz_1e21_V_per_m2": 32.2, "asymmetry": 0.0, "Vzz_axis": "along c (towards a neighbouring Sb)", "isotope": "121Sb", "quadrupole_coupling_size_MHz": 423, "highest_NQR_line_MHz": 127}, "Sb2": {"Vzz_1e21_V_per_m2": 7.89, "asymmetry": 0.34, "Vzz_axis": "along c", "isotope": "121Sb", "quadrupole_coupling_size_MHz": 104, "highest_NQR_line_MHz": 30.4}}}, "ground_state": {"method": "r²SCAN+rVV10", "program": "our DFT code", "energy_above_hull_meV_per_atom": 30, "magnetic_order_without_4f_moments": "none"}, "notes_on_the_results": {"notes": ["In 10²¹ V/m², Vzz comes out as +1.85 (asymmetry 0.67) at Nd. That isn't given as a value, since the 4f electrons are frozen as a round shell, which leaves out their own gradient.", "By Löwdin's projections, Sb1's p orbital along the axis of Vzz holds 0.98 electrons, and the two across it 1.31 each on average; Sb2's p orbital along the axis of Vzz holds 1.21 electrons, and the two across it 1.26 each on average. These counts move charge from anions to cations, so they compare only between sites with like neighbours, and to about 0.03 electron. In our tests such counts followed large changes of a gradient, but not always those of about 10%.", "At Ti, a coarser mesh of k-points may change the gradient by up to a quarter, or by 0.04 × 10²¹ V/m² where it is small."]}, "run_times": {"this_property": ["Our DFT code, r²SCAN+rVV10 single point with electric field gradients, 2 runs (18 atoms): 18 s (216 k-points) and 20 s (490 k-points) on 16 vCPUs (AMD EPYC).", "Our DFT code, r²SCAN+rVV10 single point (18 atoms, 216 k-points): 23 s on 16 vCPUs (AMD EPYC).", "Together these used 16 vCPU-minutes."]}}